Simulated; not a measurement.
{"formula": "Ba3Si6O9N4", "space_group": "P3", "property": "Seebeck coefficient against doping and temperature", "of": {"carriers": "electrons"}, "method": {"name": "Boltzmann equation at a constant relaxation time, on HSE06's bands with spin–orbit coupling, as our own script fitted them to its levels and r²SCAN's", "program": "The DFT code and BoltzTraP2 26.3.1"}, "notes": ["BoltzTraP2 interpolated the bands from 55 k-points that symmetry leaves distinct, and misses further points near the edges by about 1 meV.", "Each mass is that of one parabolic band with as many electrons and the same conductivity or Seebeck coefficient.", "The values without an axis are for grains of all orientations side by side.", "While one sign of carrier conducts, the coefficient depends on how the relaxation time changes with energy, and not on its length. The second set of values has scattering in proportion to the density of states, which in doped crystals missed measurements by more, nearly always falling short, and sometimes had the wrong sign.", "The highest power factor is sought among the dopings of 10¹⁷ to 10²¹ per cm³ that give the coefficient the carriers' own sign, and leave the Fermi level within 0.5 eV of the gap.", "Doping only moves the Fermi level in the static crystal's bands, which is crude at 10²¹ per cm³. Phonon drag and polarons are left out, and whether the crystal can be so doped or so heated isn't calculated.", "The remaining notes are on the crystal's structure and ground state.", "The gap in r²SCAN is typically 20 to 30% too narrow, by our tests."], "caution": "Some of these results are doubtful; see the notes after them.", "values": {"net_doping_per_cm3": [1e+18, 1e+19, 1e+20, 1e+21], "seebeck_coefficient_microvolt_per_K": {"300 K": [-386, -198, -62, null], "600 K": [-478, -283, -112, null], "900 K": [-532, -335, -153, -37]}, "seebeck_coefficient_with_scattering_by_density_of_states_microvolt_per_K": {"300 K": [-336, -154, -38, null], "600 K": [-426, -234, -74, null], "900 K": [-478, -282, -104, 52]}, "seebeck_coefficient_by_axis_microvolt_per_K": {"a": {"300 K": [-386, -197, -62, null], "600 K": [-477, -282, -112, null], "900 K": [-531, -335, -153, -33]}, "c": {"300 K": [-387, -198, -62, null], "600 K": [-478, -283, -112, null], "900 K": [-532, -336, -154, -44]}}, "conductivity_over_relaxation_time_1e18_per_ohm_m_s": {"300 K": [0.063, 0.62, 5.9, null], "600 K": [0.06, 0.6, 5.7, null], "900 K": [0.056, 0.55, 5.1, 21]}, "conductivity_over_relaxation_time_by_axis_1e18_per_ohm_m_s": {"a": {"300 K": [0.06, 0.59, 5.5, null], "600 K": [0.057, 0.57, 5.4, null], "900 K": [0.053, 0.52, 4.8, 20]}, "c": {"300 K": [0.069, 0.69, 6.5, null], "600 K": [0.066, 0.66, 6.3, null], "900 K": [0.061, 0.61, 5.6, 24]}}, "fermi_level_above_the_conduction_band_bottom_eV": {"300 K": [-0.05, 0.02, 0.17, null], "600 K": [-0.16, -0.03, 0.15, null], "900 K": [-0.29, -0.1, 0.12, 0.46]}, "conductivity_mass_in_electron_masses": {"300 K": [0.45, 0.45, 0.48, null], "600 K": [0.47, 0.47, 0.5, null], "900 K": [0.51, 0.51, 0.55, 1.3]}, "seebeck_mass_in_electron_masses": {"300 K": [0.43, 0.44, 0.45, null], "600 K": [0.44, 0.44, 0.45, null], "900 K": [0.45, 0.45, 0.45, 0.41]}, "highest_power_factor_over_relaxation_time_1e10_W_per_m_K2_s": {"300 K": 2.7, "600 K": 7.4, "900 K": 12}, "doping_at_that_power_factor_per_cm3": {"300 K": 3e+19, "600 K": 7e+19, "900 K": 1e+20}, "seebeck_coefficient_at_that_power_factor_microvolt_per_K": {"300 K": -130, "600 K": -139, "900 K": -153}, "gap_of_these_bands_eV": 6.05}, "structure": {"cell": {"a": 7.256, "c": 6.796}, "sites": [["Ba", "1a", 0, 0, 0], ["Ba", "1b", "1/3", "2/3", 0.1277], ["Ba", "1c", "2/3", "1/3", 0.1891], ["Si", "3d", 0.0403, 0.7868, 0.4843], ["Si", "3d", 0.451, 0.0738, 0.6962], ["O", "3d", 0.0097, 0.7205, 0.257], ["O", "3d", 0.1188, 0.4107, 0.5447], ["O", "3d", 0.3924, 0.016, 0.9226], ["N", "1a", 0, 0, 0.5333], ["N", "3d", 0.4251, 0.2942, 0.6319]], "relaxed_in": "r²SCAN", "starting_structure": "a calculated one from the Materials Project"}, "ground_state": {"method": "r²SCAN", "program": "dft", "energy_above_hull_meV_per_atom": 0, "magnetic_order": "none"}, "notes_on_the_results": {"notes": ["The bands are r²SCAN's, corrected by a fit to HSE06's own levels at 34 k-points. Near the edges the fit misses a point that is left out of it by about 1 meV, on average.", "The bands have a gap of 6.05 eV, against a gap of 5.13 eV in r²SCAN with spin–orbit coupling.", "Within 0.3 eV of their bottom, the conduction bands have minima at Γ (one valley).", "A null Seebeck coefficient at one doping is where the Fermi level would lie over 0.5 eV beyond the gap, which wasn't calculated."], "on_the_method": {"known_error": "In our only tests with gaps over 1 eV in r²SCAN, on three oxides and TiCoSb, whose gaps reach 2.2 eV, it fell short of all 14 measured coefficients, typically by a third."}}, "run_times": {"this_property": ["r²SCAN+SOC single point with band energies, 5 runs (22 atoms, 4×4×4 k-mesh): from 22 s (bands at 4 k-points) to 78 s (bands at 63 k-points) on 16 vCPUs (AMD EPYC), summing to 3.3 min.", "Gaussian-process model of a hybrid's correction to the bands, 3 runs: 2 s each on 4 vCPUs (AMD EPYC), summing to 6 s.", "HSE06+SOC single point with band energies, 2 runs (22 atoms, 12 k-points, light settings): 5.7 min (bands at 12 k-points) and 8.9 min (bands at 18 k-points) on 16 vCPUs (AMD EPYC).", "BoltzTraP2, band interpolation and Boltzmann transport (22 atoms, 18 bands, 55 irreducible k-points): 7 s on 4 vCPUs (AMD EPYC).", "BoltzTraP2, band interpolation and search for valleys (22 atoms, 18 bands, 55 irreducible k-points): 3 s on 4 vCPUs (AMD EPYC).", "Together these used 4.8 vCPU-hours."]}}